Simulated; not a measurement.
{"formula": "K5Te3", "space_group": "I4/m", "property": "Bader charges", "method": {"name": "r²SCAN+rVV10, with Bader's analysis of the density", "program": "our DFT code", "known_error": "In our tests on over 100 crystals, our DFT code's and VASP's mean charges of an element differed by 0.01 e in the median, and by about 0.3 e at most, in perchlorates, where our DFT code's match a calculation with all the electrons."}, "notes": ["Sites are numbered by element in the order of the structure's list, and are given only where an element's atoms differ by 0.05 e or more.", "A Bader charge is not an oxidation state: in a salt it's usually smaller, and in an alloy it also counts how the atoms share the space.", "Our own script averages the atoms' charges, and gives any maximum of the density on a bond between two like atoms of a non-metal or metalloid to those atoms.", "The values leave out spin–orbit coupling."], "caution": "The crystal's structure or ground state is in some doubt; see the notes after the results.", "values": {"mean_charges_e": {"K": 0.77, "Te": -1.28}, "charges_of_unlike_sites_e": {"Te1": -0.8, "Te2": -1.53}, "mean_basin_volumes_Å3": {"K": 23.5, "Te": 59.5}}, "structure": {"cell": {"a": 13.618, "c": 6.384}, "sites": [["K", "4d", 0, 0.5, 0.25], ["K", "8h", 0.088, 0.2191, 0], ["K", "8h", 0.2749, 0.4094, 0], ["Te", "4e", 0, 0, 0.2797], ["Te", "8h", 0.1558, 0.6561, 0]], "relaxed_in": "r²SCAN+rVV10", "starting_structure": "a measured one from the Crystallography Open Database"}, "ground_state": {"method": "r²SCAN+rVV10", "program": "our DFT code", "energy_above_hull_meV_per_atom": 0, "magnetic_order": "none"}, "notes_on_the_results": {"notes": ["The remaining notes are on the crystal's structure and ground state.", "In r²SCAN+rVV10, a gap as narrow as this crystal's is often half the real one, or less."]}, "run_times": {"this_property": ["Our DFT code, r²SCAN+rVV10 single point with Bader charges (16 atoms, 81 k-points): 15 s on 16 vCPUs (AMD EPYC)."]}}